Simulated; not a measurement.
{"formula": "MnSn4Te5", "space_group": "I4", "property": "surface energy and band edges", "of": {"face": "(1 3 0)", "terminations": ["Te, with MnSn4Te3 at 0.17 Å beneath it as cut", "Te, with MnSn4Te3 at 0.17 Å beneath it as cut"]}, "method": {"name": "r²SCAN+rVV10 on a slab", "program": "dft", "known_error": "Magnets with a gap are untested, and on ten faces of other crystals ionisation energies were on average 0.8 eV too low in r²SCAN and 0.4 eV off in HSE06, and up to 1.7 and 1.1 too low."}, "notes": ["The slab was started in the crystal's magnetic order, and no other was tried at the face.", "The moments are sizes, for each element's outermost atoms, however deep those lie. Each is within a sphere whose radius is about 0.4 of its atom's shortest bond, so a change in that bond at the face changes the value by that alone.", "The cut breaks 8.2 Sn–Te (3.10 to 3.27 Å) and 2.0 Mn–Te (2.95 Å) bonds per nm², for the two new faces together.", "The slab's two sides end in the same planes, but their atoms may lie differently, so its energy and stress are their means, and any pair of numbers has one for each.", "The slab's atoms weren't shaken in DFT, so any distortion that orders the orbitals at the face may have been missed. In our tests with a U on six faces whose ions have a choice of orbitals, shaking lowered two surface energies, by 12 and 23%.", "The slab is bare and stoichiometric. A learned potential (PET-OMat) chose its cut and starting positions, from which r²SCAN+rVV10 relaxed it, with its middle held. A reconstruction may have been missed.", "The values leave out spin–orbit coupling.", "The remaining notes are on the crystal's structure and ground state.", "r²SCAN+rVV10 can choose the wrong magnetic order, or give one to a crystal that really has none."], "caution": "The crystal's structure or ground state is in some doubt; see the notes after the results.", "structure": {"cell": {"a": 9.836, "c": 6.28}, "sites": [["Mn", "2a", 0, 0, 0], ["Sn", "8c", 0.0987, 0.299, 0.5208], ["Te", "2a", 0, 0, 0.5327], ["Te", "8c", 0.0948, 0.2834, 0.0279]], "relaxed_in": "r²SCAN+rVV10", "starting_structure": "a calculated one from the Alexandria database", "slab": {"atoms": 120, "thickness_A": 18.7, "surface_cell": {"a": 12.56, "b": 15.87, "gamma": 101.4}}}, "values": {"mean_surface_energy_J_per_m2": 0.35, "ionisation_energy_eV": [4.12, 4.12], "electron_affinity_eV": [3.88, 3.88], "mean_tensile_surface_stress_averaged_over_directions_N_per_m": -0.2, "outer_atoms_move_out_from_slab_middle_A": [{"Te": -0.12}, {"Te": -0.12}], "moment_within_spheres_of_topmost_atoms_μB": [{"Mn": 4.4}, {"Mn": 4.4}], "their_moment_within_spheres_in_the_crystal_μB": [{"Mn": 4.47}, {"Mn": 4.47}]}, "ground_state": {"method": "r²SCAN+rVV10", "program": "dft", "energy_above_hull_meV_per_atom": 30, "magnetic_order": "antiferromagnetic"}, "notes_on_the_results": {"notes": ["HSE06 wasn't run on this slab, and so gives no band edges, but it gives the crystal a gap of 0.41 eV.", "The remaining notes are on the crystal's structure and ground state.", "The ground state's band edges weren't searched for again with spin–orbit coupling, so its gap with that may be too wide.", "Calculated moments can open a gap as narrow as this crystal's in one that is really a metal, as r²SCAN's do in TaSe₂, though a real gap may also be wider."]}, "run_times": {"this_property": ["The learned potential PET-OMat, first guess at the structure, which DFT may not use (20 atoms): 7 s on 4 vCPUs (AMD EPYC).", "The learned potential PET-OMat, screening and relaxations of candidate slabs, 5 runs: from 38 s (at most 96 atoms, 1 face) to 4.5 min (at most 96 atoms, 12 faces) on 16 vCPUs, summing to 10 min.", "r²SCAN+rVV10 single point, 32 runs (spin-polarised): from 36 s (20 atoms, 4×4×4 k-mesh) to 14 min (100 atoms, 9 k-points, cell with vacuum) on 16 vCPUs (Intel Xeon), summing to 2.4 h.", "r²SCAN+rVV10 single point, 2 runs (120 atoms, spin-polarised, cell with vacuum): 18 min (6 k-points) and 88 min (20 k-points) on 32 vCPUs (Intel Xeon).", "r²SCAN+rVV10 relaxation in a fixed cell, 12 runs (spin-polarised, cell with vacuum): from 87 s (40 atoms, 6 k-points, 5 steps) to 10 min (100 atoms, 4 k-points, 5 steps) on 16 vCPUs (Intel Xeon), summing to 51 min.", "r²SCAN+rVV10 single point with band energies, 8 runs (spin-polarised): from 14 s (20 atoms, 18 k-points, bands at 1 k-point) to 33 min (120 atoms, 6 k-points, bands at 14 k-points, cell with vacuum) on 16 vCPUs (Intel Xeon), summing to 2.0 h.", "HSE06 single point with band energies (20 atoms, 18 k-points, bands at 12 k-points, spin-polarised): 2.1 min on 32 vCPUs (Intel Xeon).", "PBEsol+U single point (20 atoms, 6 k-points, spin-polarised): 20 s on 4 vCPUs (AMD EPYC).", "HSE06 single point (20 atoms, 18 k-points, spin-polarised): 8.7 min on 32 vCPUs (AMD EPYC).", "HSE06 single point with band energies, 2 runs (20 atoms, 18 k-points, spin-polarised): 5.0 min (bands at 14 k-points) and 5.0 min (bands at 15 k-points) on 32 vCPUs (AMD EPYC).", "HSE06 single point, 5 runs (spin-polarised, cell with vacuum): from 14 min to 25 min (both of those: 60 atoms, 4 k-points) on 16 vCPUs (Intel Xeon), summing to 95 min.", "Together these used 180 vCPU-hours.", "These runs were for 9 cuts of its faces together."]}}